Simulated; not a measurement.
{"formula": "BaRhOF4", "space_group": "Pbcm", "property": "electric field gradients and quadrupole couplings", "method": {"name": "r²SCAN", "program": "dft", "known_error": "In our tests on 74 crystals, none a known magnet or with a U, 83 quadrupole couplings lay typically 10% from the measured ones, but small ones can be far off, and in four salts with nearly degenerate d orbitals Fe's Mössbauer splittings were mostly 1.6 to 3 times too large."}, "notes": ["The gradients are for atoms at rest. Vzz is the tensor's principal value of largest size. A coupling is the size of eQVzz/h, for the isotope's tabulated quadrupole moment Q (Stone, IAEA, INDC(NDS)-0833, 2021). A site's number counts its element's sites in the structure's order.", "The gradients are those of the magnetic state, whose order, uneven filling of the orbitals or slight distortion can give a site a gradient or an asymmetry that the structure's symmetry forbids. Where it makes a site's atoms differ, the largest is given. An NQR line leaves out the hyperfine field of that order, which would split it.", "The remaining notes are on the crystal's structure and ground state.", "Without a U, r²SCAN can turn an insulating oxide or halide with moments into a metal.", "r²SCAN can give a metal moments that are too large, or that the real one lacks, and can choose the wrong order."], "caution": "Some of these results are doubtful; see the notes after them.", "structure": {"cell": {"a": 5.227, "b": 13.775, "c": 5.483}, "sites": [["Ba", "4d", 0.236, 0.0928, 0.25], ["Rh", "4d", 0.1946, 0.8242, 0.25], ["O", "4c", 0.9574, 0.25, 0], ["F", "4d", 0.1095, 0.4112, 0.25], ["F", "4d", 0.4852, 0.2548, 0.25], ["F", "8e", 0.3248, 0.5806, 0.5059]], "relaxed_in": "r²SCAN", "starting_structure": "a guess, made by putting other elements into another crystal's structure, and relaxing or resizing it with learned potentials"}, "values": {"sites": {"Ba": {"Vzz_1e21_V_per_m2": 2.84, "asymmetry": 0.55, "isotope": "137Ba", "quadrupole_coupling_size_MHz": 16.2, "highest_NQR_line_MHz": 8.49}, "Rh": {"Vzz_1e21_V_per_m2": -4.95, "asymmetry": 0.55}, "O": {"Vzz_1e21_V_per_m2": 8.65, "asymmetry": 0.14, "Vzz_axis": "at 25° to its shortest bond (to Rh)", "isotope": "17O", "quadrupole_coupling_size_MHz": 5.35, "highest_NQR_line_MHz": 1.6}, "F1": {"Vzz_1e21_V_per_m2": 13.7, "asymmetry": 0.19}, "F2": {"Vzz_1e21_V_per_m2": 18.2, "asymmetry": 0.01}, "F3": {"Vzz_1e21_V_per_m2": 11.7, "asymmetry": 0.08}}}, "ground_state": {"method": "r²SCAN", "program": "dft", "energy_above_hull_meV_per_atom": 0, "magnetic_order": "ferromagnetic", "kind_of_order_is_decided_in_this_method": false}, "notes_on_the_results": {"notes": ["Among the atoms of O, Vzz lies along 2 different directions.", "By Löwdin's projections, O's p orbital along the axis of Vzz holds 1.44 electrons, and the two across it 1.64 each on average. These counts move charge from anions to cations, so they compare only between sites with like neighbours, and to about 0.03 electron. In our tests an imbalance of under 0.2 electron followed the gradient poorly.", "At Ba, Rh, F1, F2 and F3, a coarser mesh of k-points may change the gradient by up to a quarter, or by 0.04 × 10²¹ V/m² where it is small.", "The remaining notes are on the crystal's structure and ground state.", "The magnetic order is undecided, since the lowest states are too close to rank with confidence.", "The ground state's Fermi level lies about 1.1 eV below a gap of about 1.1 eV, with 4 holes between them for every 28 atoms.", "The ground state leaves out spin–orbit coupling, which is strong on Rh, and can change or remove the moments, and with them the order and any gap."]}, "run_times": {"this_property": ["r²SCAN single point with electric field gradients, 2 runs (28 atoms, spin-polarised): 36 s (128 k-points) and 69 s (240 k-points) on 16 vCPUs (AMD EPYC).", "r²SCAN single point (28 atoms, 288 k-points, spin-polarised): 94 s on 16 vCPUs (AMD EPYC).", "Together these used 53 vCPU-minutes."]}}